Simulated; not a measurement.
{"property": "XPS core-level shifts at a defect", "host": "quartz-type GeO₂", "formula": "GeO2", "space_group": "P3_121", "defect": "Y on a site of Ge next to an interstitial H", "symbol": "Y_Ge–H_i(0)", "charge": 0, "series": ["Core-level shifts of Y in quartz-type GeO₂", "Core-level shifts of the host's atoms around a guest on a site of Ge next to an interstitial H in quartz-type GeO₂"], "method": "Every value is calculated by DFT, and not measured, in the plane-wave PAW program VASP 6.6.1. The cell has 126 sites, on a lattice from r²SCAN in our DFT code, with one mean-value k-point, a cutoff of 410 eV, a finer grid for the density than usual and the PAW files Ge_d_GW, H, O and Y_sv. The start is the lowest state of this charge in an earlier search of many sites, shapes and spins, in r²SCAN and HSE06. Its relaxation is in the meta-GGA r²SCAN, as a closed shell. That state's bonds, charges and core levels are used to choose at most three atoms, within 5.5 Å of the defect. On that structure, r²SCAN, the screened hybrid HSE06 and the GGA PBEsol give each one's binding energy as the difference of two total energies (ΔSCF), without and with a whole core hole. Its electron leaves the cell, the valence electrons relax, and the atoms and the other core electrons are held. The hole has no spin, and there is no spin–orbit coupling. Such an energy holds a constant of the PAW file, so only its shift is given, from a reference in the same supercell. Our own code aligns each cell with the perfect one by its far atoms' core levels, and takes out the potential of a charged defect's images, as Kumagai and Oba's point charges (Phys. Rev. B 89, 195205) in the crystal's calculated static permittivity. Bader charges are from critic2, with the smooth valence density summed in the whole density's basins, so they can differ from all-electron ones. The warm-ups start from neutral atoms' density, which in a charged cell draws a harmless warning from VASP's mixer (BRMIX).", "definitions": "A positive shift is to a higher binding energy. It's that between two peaks of one sample, with one Fermi level, in the limit of few defects. A defect that moves the Fermi level also moves all the peaks together, which isn't counted. A charged defect's own potential is counted, with no screening by free carriers or by a nearby defect of the other sign. The initial-state part is from the Kohn–Sham core level in the ground state, and the screening part is the rest, which is negative where the electrons screen the hole better than at the reference. The final state is the one that an SCF with a closed shell reached, and there are no satellites, widths or intensities. Few atoms lie beside a dilute defect, so a shift doesn't show that its peak could be seen. A small v is a vacancy.", "lab_check": "This method missed its lab check, whose mark was a mean miss of 25%. On 36 shifts of a host's atom with one or two known bonds changed, r²SCAN's mean miss was 0.63 eV, or 56% of the measured shifts' mean size (59% in HSE06 and 52% in PBEsol). Of the 34 that were measured at 0.3 eV or more, it gave 33 the right sign and 1 almost no shift, but it gave the smaller shift of Si–H in silicon the wrong sign. All are lines of O, C, Si, Ge or As, so no metal's line was checked, and none was measured at a lone defect in a bulk crystal. They are of the same bond at a surface, at an interface or in a film, where its strain, screening and charge differ. Our shift was too large in 13 of the 14 where our defect was charged (mostly O–H), and too small in 15 of the 22 where it was neutral. On 6 shifts between two forms of a guest, mostly in heavily doped or implanted samples, r²SCAN's mean miss was 2.55 eV (89%), with every sign right. Most of that miss is from two shifts in SiO₂ between forms of opposite charge, which it made about 2.5 times too large.", "known_error": "In our tests in r²SCAN, a cell about twice as large moved 35 shifts at 16 charged defects by a mean 0.02 eV (1.5% of their mean size) and at most 0.08, and 12 shifts at 6 neutral ones by a mean 0.04 eV (6%) and at most 0.15, at a deep defect in silicon. A cutoff of 600 eV with harder PAW files for the light elements moved 20 shifts by a mean 0.01 eV (0.7%). Like atoms' core levels in the perfect cells differ by up to 0.04 eV, and mostly by under 0.01, so a shift of under 0.1 eV means little. Searching 61 defects again, with three times the random moves, found a lower state at 7 of their 183 stable charges (4%).", "notes": ["H has no core level."], "lines": [{"line": "Y 3d", "atom": "Y2", "which": "the defect's own Y", "neighbours_in_r²SCAN": "4 O at 2.07 to 2.30 Å", "Bader_charge_in_r²SCAN_e": 2.25, "against": "the line of Y_Ge(-1) in the same crystal", "shift_eV": {"r²SCAN": 1.24, "HSE06": 1.27, "PBEsol": 1.2}, "agreement_between_methods": "The three methods agree on the sign. They span 0.07 eV, or 6% of their mean size.", "parts_in_r²SCAN_eV": {"initial_state": 1.23, "screening": 0.01}, "alignment_and_images_included_in_r²SCAN_eV": 0.57, "reference_sites_in_r²SCAN": [{"neighbours": "4 O at 2.11 to 2.12 Å", "Bader_charge_e": 2.23}]}, {"line": "O 1s", "atom": "O3", "which": "an O that is bonded to H, and is on or near a site of its own, 1.0 Å from the nearest part of the defect", "neighbours_in_r²SCAN": "1 H at 0.99 Å, 1 Ge at 1.80 Å and 1 Y at 2.30 Å", "Bader_charge_in_r²SCAN_e": -1.31, "against": "the line of O in the perfect crystal", "shift_eV": {"r²SCAN": 1.44, "HSE06": 1.47, "PBEsol": 1.34}, "agreement_between_methods": "The three methods agree on the sign. They span 0.13 eV, or 9% of their mean size.", "parts_in_r²SCAN_eV": {"initial_state": 0.89, "screening": 0.55}, "alignment_and_images_included_in_r²SCAN_eV": 0.06, "reference_sites_in_r²SCAN": [{"neighbours": "2 Ge at 1.75 to 1.76 Å", "Bader_charge_e": -1.26}]}, {"line": "O 1s", "atom": "O6", "which": "of the O at and around the defect, the one with the largest initial-state shift, which is on or near a site of its own, 2.1 Å from the nearest part of the defect", "neighbours_in_r²SCAN": "1 Ge at 1.71 Å and 1 Y at 2.07 Å", "Bader_charge_in_r²SCAN_e": -1.31, "against": "the line of O in the perfect crystal", "shift_eV": {"r²SCAN": -1.53, "HSE06": -1.57, "PBEsol": -1.47}, "agreement_between_methods": "The three methods agree on the sign. They span 0.10 eV, or 7% of their mean size.", "parts_in_r²SCAN_eV": {"initial_state": -1.41, "screening": -0.12}, "alignment_and_images_included_in_r²SCAN_eV": 0.06, "reference_sites_in_r²SCAN": [{"neighbours": "2 Ge at 1.75 to 1.76 Å", "Bader_charge_e": -1.26}]}], "structure_in_r²SCAN": {"shape": "One H lies between the sites, with 1 O at 0.99 Å. One Y lies 0.34 Å from a 4-fold site of Ge, with 4 O at 2.07 to 2.30 Å. Those two atoms are 2.83 Å apart.", "largest_force_eV_per_Å": 0.03, "nearest_and_most_shifted_atoms": {"columns": "atom, x, y and z (Å from the defect's middle), Bader charge (e), and initial-state shift (eV; Ge 2p, O 1s and Y 3d) from its own site in the perfect crystal, or for one of the defect's own atoms from its reference", "rows": ["H1 -0.611 -1.110 -0.631 +0.67 –", "Y2 0.611 1.111 0.631 +2.25 +1.23", "O3 -0.601 -0.152 -0.866 -1.31 +0.89", "O4 -0.523 -3.010 -0.110 -1.27 +0.36", "O5 -0.299 2.896 1.161 -1.31 -1.38", "O6 2.523 1.264 -0.158 -1.31 -1.41", "O7 0.198 -0.292 2.121 -1.29 -1.37", "Ge8 -2.235 0.325 -1.439 +2.51 +0.41", "O9 -2.908 -1.207 -1.896 -1.26 +0.22", "O10 -2.774 -1.887 0.977 -1.26 +0.05", "O11 0.347 -2.782 -2.743 -1.27 +0.01", "Ge12 -2.124 -3.441 0.504 +2.51 +0.17", "Ge13 0.428 -3.848 -1.355 +2.52 +0.12", "O14 2.747 1.414 2.847 -1.27 +0.25", "O15 -2.932 1.084 -0.029 -1.25 +0.23", "O16 2.420 -1.129 -1.830 -1.27 -0.06", "Ge17 -1.330 3.052 2.526 +2.48 -0.47", "Ge18 1.237 -1.580 2.547 +2.49 -0.53", "Ge19 3.205 0.418 -1.481 +2.48 -0.50"]}, "references": {"Y_Ge(-1)": "One Y lies on a 4-fold site of Ge, with 4 O at 2.11 to 2.12 Å."}, "primitive_cell_Å": ["4.9873 0.0000 0.0000", "-2.4936 4.3191 0.0000", "0.0000 0.0000 5.6746"], "supercell_matrix": [[0, 1, -2], [2, -1, 0], [-3, -2, 0]], "nearest_image_Å": 12.4}, "run_times": ["r²SCAN relaxation in VASP, with core levels and a triplet's single point, 2 runs (126 to 127 atoms): 1,050 to 1,363 s each on 16 vCPUs (AMD EPYC, Intel Xeon).", "r²SCAN relaxation of the perfect cell in VASP, with core levels (126 atoms): 855 s on 16 vCPUs (AMD EPYC).", "r²SCAN single point in VASP, and its Bader charges in critic2, 3 runs (126 to 127 atoms): 417 to 512 s each on 16 vCPUs (AMD EPYC, Intel Xeon).", "r²SCAN single points without a core hole and with each, in VASP, from a semilocal warm-up, 3 runs (126 to 127 atoms): 599 to 1,112 s each on 16 vCPUs (AMD EPYC).", "HSE06 single point without a core hole, in VASP, from a semilocal warm-up, 3 runs (126 to 127 atoms): 1,016 to 1,866 s each on 16 vCPUs (AMD EPYC).", "HSE06 single point with a core hole, in VASP, from a semilocal warm-up, 5 runs (126 to 127 atoms): 1,012 to 1,567 s each on 16 vCPUs (AMD EPYC, Intel Xeon).", "PBEsol single points without a core hole and with each, in VASP, from a semilocal warm-up, 3 runs (126 to 127 atoms): 282 to 715 s each on 16 vCPUs (AMD EPYC).", "PBEsol single point without a core hole, in VASP, from a semilocal warm-up (126 atoms): 123 s on 16 vCPUs (AMD EPYC)."]}